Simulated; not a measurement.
{"formula": "Ra2InO3F", "space_group": "P4/nmm", "property": "relaxed structure and formation energy", "method": {"name": "r²SCAN", "program": "dft", "known_error": "On oxides and halides in our tests, it missed measured formation enthalpies by 0.07 eV per atom and volumes by 1% on average."}, "notes": ["A learned potential took the relaxation's first steps, and DFT finished it. No distortion of lower symmetry was looked for, except any that an order of spins or orbitals brings, so the crystal may be unstable against one.", "The values with spin–orbit coupling rest on a further run, with no atom moved. All the others leave it out.", "The hull is built from a list of measured and predicted phases of these elements, in the same method. Most of those were relaxed by a learned potential and then loosely by DFT, which in a few left the potential's cell as it was.", "A label such as Ra1 counts that element's sites, in the structure's order.", "The formation energy is relative to bcc Ra, tetragonal In, O₂ molecules and F₂ molecules.", "Our list of phases has no other structure of this formula, so none was compared.", "Nearly all the compounds of Ra from which the hull is built are copies of like elements' compounds, so a missing competing phase is likelier than usual.", "Radium has no stable isotope, so this crystal is radioactive.", "The gap of an oxide of Zn, Cd, In or tetravalent Sn in r²SCAN is often half the real one."], "structure": {"origin_choice": 2, "cell": {"a": 4.224, "c": 14.413}, "sites": [["Ra", "2c", 0.25, 0.25, 0.1024], ["Ra", "2c", 0.25, 0.25, 0.3804], ["In", "2c", 0.25, 0.25, 0.7674], ["O", "2c", 0.25, 0.25, 0.9141], ["O", "4f", 0.75, 0.25, 0.2571], ["F", "2c", 0.25, 0.25, 0.5782]], "relaxed_in": "r²SCAN", "before_relaxation": {"source": "a guess, made by putting other elements into another crystal's structure, with its cell estimated from like compounds, by learned potentials and a fit to DFT's volumes", "space_group": "P4/nmm", "origin_choice": 2, "cell": {"a": 4.282, "c": 14.408}, "sites": [["Ra", "2c", 0.25, 0.25, 0.1023], ["Ra", "2c", 0.25, 0.25, 0.3811], ["In", "2c", 0.25, 0.25, 0.7674], ["O", "2c", 0.25, 0.25, 0.9159], ["O", "4f", 0.75, 0.25, 0.259], ["F", "2c", 0.25, 0.25, 0.5771]]}}, "values": {"formation_energy_eV_per_atom": -2.711, "energy_above_hull_meV_per_atom": 0, "cohesive_energy_eV_per_atom": 4.82, "band_gap_eV": 2.44, "gap_is_direct": false, "least_direct_gap_eV": 2.88, "density_g_per_cm3": 8.19, "volume_Å3_per_atom": 18.37, "magnetic_order": "none", "formation_energy_with_spin_orbit_eV_per_atom": -2.709, "band_gap_with_spin_orbit_eV": 2.44, "least_direct_gap_with_spin_orbit_eV": 2.73, "dimensions_of_bonding": 3, "is_polar": false, "nearest_neighbours_Å": {"In–O": 2.11, "Ra–O": 2.71, "In–F": 2.73}, "neighbours": {"Ra1": "9 O (1 at 2.71, 4 at 3.00 and 4 at 3.07 Å)", "Ra2": "4 O at 2.76 Å and 5 F (1 at 2.85 and 4 at 3.05 Å)", "In": "5 O (1 at 2.11 and 4 at 2.14 Å) and 1 F at 2.73 Å [InO₅ square pyramid]", "O1": "1 In at 2.11 Å and 5 Ra (1 at 2.71 and 4 at 3.00 Å)", "O2": "2 In at 2.14 Å (161° apart) and 4 Ra (2 at 2.76 and 2 at 3.07 Å)", "F": "1 In at 2.73 Å and 5 Ra (1 at 2.85 and 4 at 3.05 Å)"}, "shortest_distances_of_other_pairs_Å": {"Ra–In": 3.53}, "lowest_mixture_of_other_formulas": [{"formula": "Ra3In2O6", "space_group": "I4/mmm", "share_of_atoms": 0.786, "formation_energy_eV_per_atom": -2.304, "structure_is_by_analogy": true}, {"formula": "RaF2", "space_group": "Fm-3m", "share_of_atoms": 0.214, "formation_energy_eV_per_atom": -4.072}], "energy_above_that_mixture_meV_per_atom": -28}, "notes_on_the_results": {"notes": ["Through its 9 O, Ra1 shares faces with 5 Ra and 4 In, edges with 4 Ra, and corners with 8 Ra and 1 In. Through its 4 O and 5 F, Ra2 shares faces with 5 Ra and 4 In, edges with 4 Ra, and corners with 8 Ra and 1 In. Through its 5 O and 1 F, In shares faces with 8 Ra, and corners with 2 Ra and 4 In (In–O–In 161°).", "The relaxed crystal is itself among the listed phases, one built by analogy with a form of Ba₂InO₃F.", "No moments survive from a start with parallel spins.", "The band gap is indirect, from A to Γ. The least direct gap lies at Γ."]}, "run_times": {"relaxation_and_ground_state": ["The learned potential PET-MAD, first guess at the structure, which DFT may not use (14 atoms): 11 s on 4 vCPUs (Intel Xeon).", "r²SCAN single point, 3 runs (14 atoms): from 12 s (32 k-points) to 43 s (243 k-points) on 4 vCPUs (Intel Xeon), summing to 93 s.", "r²SCAN relaxation (14 atoms, 32 k-points, 10 steps): 76 s on 4 vCPUs (Intel Xeon).", "r²SCAN single point with band energies, 2 runs (14 atoms, 32 k-points): 15 s (bands at 11 k-points) and 23 s (bands at 43 k-points) on 4 vCPUs (Intel Xeon).", "r²SCAN+SOC single point with band energies (14 atoms, 32 k-points, bands at 10 k-points): 53 s on 16 vCPUs (Intel Xeon).", "Together these used 29 vCPU-minutes."]}}